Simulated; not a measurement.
{"material": "amorphous Al₀.₈Sc₀.₂O₁.₅ on GaN", "family": "amorphous insulators on GaN and silicon carbide", "design": {"channel": "GaN", "host": "Al", "guest": "Sc", "share": 0.2, "nitrogen": 0}, "what": "one periodic stack of amorphous Al₀.₈Sc₀.₂O₁.₅ and GaN(0001), with two interfaces", "formula": "Al40Ga120Sc10H18N120O84", "method": "Quenched from the melt with the learned potential PET-MAD, and partly relaxed in r²SCAN with the channel's inner planes held. The barriers use this stack's line-up, HSE06 edges for the channel, and dielectric-dependent PBE0 edges for the vibrating glass. The channel is two mirrored halves, whose backs are capped with hydrogen and face each other across a gap.", "check_against_measurements": {"summary": "Barriers for holes were compared with 18 photoemission values from three groups, mostly of simple oxides on GaN. A change of insulator within one group's values was 0.63 eV off, against 1.03 eV for predicting no change, but among the metal oxides alone it was hardly better than predicting no change. Barriers for electrons failed the same check (1.6 eV off, no better than no change), and oxynitrides, the interface's own dipole and the other properties are unchecked.", "properties": {"barrier for holes": {"bar": "missed, with an error in a change of 0.63 eV, where 0.5 was allowed and predicting no change gives 1.03", "least_change_taken_as_resolved": "0.65 eV"}}, "failed": {"barrier for electrons": "an error in a change of 1.63 eV, against a bar of 0.50 and 1.60 for predicting no change"}}, "known_limit": "Against 12 measured cases on GaN and SiC, ten of this method's conduction edges were within about 0.8 eV, as often high as low. MgO's was about 3 eV too low, and that of an oxide of Al and Ti 1.5 eV too high. So a change in the barrier for electrons between insulators was no better than predicting none.", "caveats": ["By our own rule, a cell is partly crystallised if its cations' strongest Bragg peak is over half a perfect crystal's. Glassy ones have 0.15 to 0.4 of it, and some lie between.", "The hybrid's gaps of these glasses can miss those of real films by about 2 eV either way. Silica's is 9.9 eV against a measured 8.9 (Afanas'ev and Stesmans, 2000), and MgO's barriers on GaN are 2.3 eV for holes and 0.1 for electrons, against a measured 1.2 and 2.8 (Supardan and colleagues, 2019)."], "against_photoemission": "This very pair wasn't compared. In the check's Al₂O₃ on GaN, the insulator's conduction edge over the channel's valence edge is 0.13 eV above the median of 3 series of measurements (whose values span 0.8 eV), and the barrier for holes is within 0.1 eV of the median of 2 series of measurements (whose values span 0.8 eV). This design may miss by another amount.", "quench_ps": 13.8, "partly_crystallised": false, "strongest_bragg_peak_of_the_cations": 0.186, "barriers_ev": {"electrons": 2.356, "holes": 1.471}, "r2scan_gap_at_one_k_point_ev": 2.294, "largest_force_left_ev_angstrom": 0.057, "structure_from_learned_potential": {"lattice_angstrom": [[9.567, 5.524, 0.0], [-9.567, 5.524, 0.0], [0.0, 0.0, 45.721]], "sites_fractional": [["Ga", 0.9943, 0.4951, 0.6146], ["Ga", 0.1664, 0.8264, 0.6133], ["Ga", 0.9999, 0.9939, 0.6124], ["Ga", 0.1654, 0.3337, 0.6106], ["Ga", 0.3375, 0.6656, 0.6142], ["Ga", 0.3303, 0.159, 0.6151], ["Ga", 0.4984, 0.5006, 0.611], ["Ga", 0.6757, 0.8316, 0.611], ["Ga", 0.4986, 0.9946, 0.6146], ["Ga", 0.6574, 0.3244, 0.6164], ["Ga", 0.8297, 0.6569, 0.6126], ["Ga", 0.837, 0.1624, 0.6166], ["N", 0.1669, 0.6595, 0.6006], ["N", 0.3334, 0.996, 0.5994], ["N", 0.1665, 0.1637, 0.6003], ["N", 0.3329, 0.5006, 0.5978], ["N", 0.5047, 0.8318, 0.6001], ["N", 0.4938, 0.3286, 0.6003], ["N", 0.6679, 0.6623, 0.5977], ["N", 0.838, 0.0012, 0.5992], ["N", 0.6684, 0.1624, 0.6022], ["N", 0.8254, 0.4885, 0.5999], ["N", 0.9973, 0.8262, 0.5992], ["N", 0.9949, 0.3295, 0.5995], ["Ga", 0.1667, 0.6652, 0.5574], ["Ga", 0.3336, 0.9998, 0.557], ["Ga", 0.1674, 0.1662, 0.557], ["Ga", 0.3336, 0.501, 0.5559], ["Ga", 0.5002, 0.8334, 0.5571], ["Ga", 0.4993, 0.3321, 0.5573], ["Ga", 0.6672, 0.666, 0.5558], ["Ga", 0.8343, 0.0014, 0.5566], ["Ga", 0.6675, 0.1665, 0.5583], ["Ga", 0.8319, 0.4978, 0.5573], ["Ga", 0.9996, 0.8321, 0.5567], ["Ga", 0.9982, 0.3328, 0.5571], ["N", 0.0, 0.5, 0.5429], ["N", 0.1667, 0.8333, 0.5429], ["N", 0.0, 0.0, 0.5429], ["N", 0.1667, 0.3333, 0.5429], ["N", 0.3333, 0.6667, 0.5429], ["N", 0.3333, 0.1667, 0.5429], ["N", 0.5, 0.5, 0.5429], ["N", 0.6667, 0.8333, 0.5429], ["N", 0.5, 0.0, 0.5429], ["N", 0.6667, 0.3333, 0.5429], ["N", 0.8333, 0.6667, 0.5429], ["N", 0.8333, 0.1667, 0.5429], ["Ga", 0.0, 0.5, 0.5001], ["Ga", 0.1667, 0.8333, 0.5001], ["Ga", 0.0, 0.0, 0.5001], ["Ga", 0.1667, 0.3333, 0.5001], ["Ga", 0.3333, 0.6667, 0.5001], ["Ga", 0.3333, 0.1667, 0.5001], ["Ga", 0.5, 0.5, 0.5001], ["Ga", 0.6667, 0.8333, 0.5001], ["Ga", 0.5, 0.0, 0.5001], ["Ga", 0.6667, 0.3333, 0.5001], ["Ga", 0.8333, 0.6667, 0.5001], ["Ga", 0.8333, 0.1667, 0.5001], ["N", 0.1667, 0.6667, 0.4861], ["N", 0.3333, 1.0, 0.4861], ["N", 0.1667, 0.1667, 0.4861], ["N", 0.3333, 0.5, 0.4861], ["N", 0.5, 0.8333, 0.4861], ["N", 0.5, 0.3333, 0.4861], ["N", 0.6667, 0.6667, 0.4861], ["N", 0.8333, 1.0, 0.4861], ["N", 0.6667, 0.1667, 0.4861], ["N", 0.8333, 0.5, 0.4861], ["N", 0.0, 0.8333, 0.4861], ["N", 1.0, 0.3333, 0.4861], ["Ga", 0.1667, 0.6667, 0.4433], ["Ga", 0.3333, 1.0, 0.4433], ["Ga", 0.1667, 0.1667, 0.4433], ["Ga", 0.3333, 0.5, 0.4433], ["Ga", 0.5, 0.8333, 0.4433], ["Ga", 0.5, 0.3333, 0.4433], ["Ga", 0.6667, 0.6667, 0.4433], ["Ga", 0.8333, 1.0, 0.4433], ["Ga", 0.6667, 0.1667, 0.4433], ["Ga", 0.8333, 0.5, 0.4433], ["Ga", 0.0, 0.8333, 0.4433], ["Ga", 1.0, 0.3333, 0.4433], ["N", 0.0, 0.5, 0.4293], ["N", 0.1667, 0.8333, 0.4293], ["N", 0.0, 0.0, 0.4293], ["N", 0.1667, 0.3333, 0.4293], ["N", 0.3333, 0.6667, 0.4293], ["N", 0.3333, 0.1667, 0.4293], ["N", 0.5, 0.5, 0.4293], ["N", 0.6667, 0.8333, 0.4293], ["N", 0.5, 0.0, 0.4293], ["N", 0.6667, 0.3333, 0.4293], ["N", 0.8333, 0.6667, 0.4293], ["N", 0.8333, 0.1667, 0.4293], ["Ga", 0.0, 0.5, 0.3864], ["Ga", 0.1667, 0.8333, 0.3864], ["Ga", 0.0, 0.0, 0.3864], ["Ga", 0.1667, 0.3333, 0.3864], ["Ga", 0.3333, 0.6667, 0.3864], ["Ga", 0.3333, 0.1667, 0.3864], ["Ga", 0.5, 0.5, 0.3864], ["Ga", 0.6667, 0.8333, 0.3864], ["Ga", 0.5, 0.0, 0.3864], ["Ga", 0.6667, 0.3333, 0.3864], ["Ga", 0.8333, 0.6667, 0.3864], ["Ga", 0.8333, 0.1667, 0.3864], ["N", 0.1667, 0.6667, 0.3724], ["N", 0.3333, 1.0, 0.3724], ["N", 0.1667, 0.1667, 0.3724], ["N", 0.3333, 0.5, 0.3724], ["N", 0.5, 0.8333, 0.3724], ["N", 0.5, 0.3333, 0.3724], ["N", 0.6667, 0.6667, 0.3724], ["N", 0.8333, 1.0, 0.3724], ["N", 0.6667, 0.1667, 0.3724], ["N", 0.8333, 0.5, 0.3724], ["N", 0.0, 0.8333, 0.3724], ["N", 1.0, 0.3333, 0.3724], ["H", 0.3333, 1.0, 0.3501], ["H", 0.1667, 0.1667, 0.3501], ["H", 0.3333, 0.5, 0.3501], ["H", 0.5, 0.8333, 0.3501], ["H", 0.6667, 0.6667, 0.3501], ["H", 0.6667, 0.1667, 0.3501], ["H", 0.8333, 0.5, 0.3501], ["H", 0.0, 0.8333, 0.3501], ["H", 1.0, 0.3333, 0.3501], ["Ga", 0.0036, 0.4991, 0.9973], ["Ga", 0.1688, 0.8299, 0.0023], ["Ga", 0.9991, 0.9992, 0.0016], ["Ga", 0.1727, 0.3302, 0.0024], ["Ga", 0.337, 0.661, 0.9984], ["Ga", 0.3309, 0.1628, 0.0007], ["Ga", 0.5033, 0.4974, 0.0036], ["Ga", 0.6701, 0.8332, 0.998], ["Ga", 0.504, 0.0012, 0.0002], ["Ga", 0.6649, 0.3298, 0.9998], ["Ga", 0.8375, 0.6643, 0.9989], ["Ga", 0.8287, 0.1618, 0.0002], ["N", 0.1687, 0.6615, 0.0134], ["N", 0.335, 0.9972, 0.0144], ["N", 0.1663, 0.1614, 0.0158], ["N", 0.3362, 0.4978, 0.0161], ["N", 0.5022, 0.8323, 0.0125], ["N", 0.4986, 0.3267, 0.0148], ["N", 0.6731, 0.6682, 0.0136], ["N", 0.8325, 0.9988, 0.0146], ["N", 0.6675, 0.1665, 0.0148], ["N", 0.8362, 0.4969, 0.0131], ["N", 0.0007, 0.8315, 0.0136], ["N", 0.0008, 0.331, 0.0116], ["Ga", 0.1671, 0.665, 0.0564], ["Ga", 0.3341, 0.0001, 0.057], ["Ga", 0.167, 0.166, 0.0577], ["Ga", 0.3337, 0.5004, 0.0577], ["Ga", 0.5004, 0.8329, 0.0559], ["Ga", 0.4998, 0.3318, 0.0573], ["Ga", 0.6685, 0.6682, 0.0566], ["Ga", 0.8327, 0.9997, 0.0569], ["Ga", 0.6667, 0.1667, 0.0571], ["Ga", 0.834, 0.4996, 0.0561], ["Ga", 0.9996, 0.8329, 0.0568], ["Ga", 0.9998, 0.3334, 0.0561], ["N", 0.0, 0.5, 0.0708], ["N", 0.1667, 0.8333, 0.0708], ["N", 0.0, 0.0, 0.0708], ["N", 0.1667, 0.3333, 0.0708], ["N", 0.3333, 0.6667, 0.0708], ["N", 0.3333, 0.1667, 0.0708], ["N", 0.5, 0.5, 0.0708], ["N", 0.6667, 0.8333, 0.0708], ["N", 0.5, 0.0, 0.0708], ["N", 0.6667, 0.3333, 0.0708], ["N", 0.8333, 0.6667, 0.0708], ["N", 0.8333, 0.1667, 0.0708], ["Ga", 0.0, 0.5, 0.1136], ["Ga", 0.1667, 0.8333, 0.1136], ["Ga", 0.0, 0.0, 0.1136], ["Ga", 0.1667, 0.3333, 0.1136], ["Ga", 0.3333, 0.6667, 0.1136], ["Ga", 0.3333, 0.1667, 0.1136], ["Ga", 0.5, 0.5, 0.1136], ["Ga", 0.6667, 0.8333, 0.1136], ["Ga", 0.5, 0.0, 0.1136], ["Ga", 0.6667, 0.3333, 0.1136], ["Ga", 0.8333, 0.6667, 0.1136], ["Ga", 0.8333, 0.1667, 0.1136], ["N", 0.1667, 0.6667, 0.1276], ["N", 0.3333, 1.0, 0.1276], ["N", 0.1667, 0.1667, 0.1276], ["N", 0.3333, 0.5, 0.1276], ["N", 0.5, 0.8333, 0.1276], ["N", 0.5, 0.3333, 0.1276], ["N", 0.6667, 0.6667, 0.1276], ["N", 0.8333, 1.0, 0.1276], ["N", 0.6667, 0.1667, 0.1276], ["N", 0.8333, 0.5, 0.1276], ["N", 0.0, 0.8333, 0.1276], ["N", 1.0, 0.3333, 0.1276], ["Ga", 0.1667, 0.6667, 0.1704], ["Ga", 0.3333, 1.0, 0.1704], ["Ga", 0.1667, 0.1667, 0.1704], ["Ga", 0.3333, 0.5, 0.1704], ["Ga", 0.5, 0.8333, 0.1704], ["Ga", 0.5, 0.3333, 0.1704], ["Ga", 0.6667, 0.6667, 0.1704], ["Ga", 0.8333, 1.0, 0.1704], ["Ga", 0.6667, 0.1667, 0.1704], ["Ga", 0.8333, 0.5, 0.1704], ["Ga", 0.0, 0.8333, 0.1704], ["Ga", 1.0, 0.3333, 0.1704], ["N", 0.0, 0.5, 0.1844], ["N", 0.1667, 0.8333, 0.1844], ["N", 0.0, 0.0, 0.1844], ["N", 0.1667, 0.3333, 0.1844], ["N", 0.3333, 0.6667, 0.1844], ["N", 0.3333, 0.1667, 0.1844], ["N", 0.5, 0.5, 0.1844], ["N", 0.6667, 0.8333, 0.1844], ["N", 0.5, 0.0, 0.1844], ["N", 0.6667, 0.3333, 0.1844], ["N", 0.8333, 0.6667, 0.1844], ["N", 0.8333, 0.1667, 0.1844], ["Ga", 0.0, 0.5, 0.2272], ["Ga", 0.1667, 0.8333, 0.2272], ["Ga", 0.0, 0.0, 0.2272], ["Ga", 0.1667, 0.3333, 0.2272], ["Ga", 0.3333, 0.6667, 0.2272], ["Ga", 0.3333, 0.1667, 0.2272], ["Ga", 0.5, 0.5, 0.2272], ["Ga", 0.6667, 0.8333, 0.2272], ["Ga", 0.5, 0.0, 0.2272], ["Ga", 0.6667, 0.3333, 0.2272], ["Ga", 0.8333, 0.6667, 0.2272], ["Ga", 0.8333, 0.1667, 0.2272], ["N", 0.1667, 0.6667, 0.2412], ["N", 0.3333, 1.0, 0.2412], ["N", 0.1667, 0.1667, 0.2412], ["N", 0.3333, 0.5, 0.2412], ["N", 0.5, 0.8333, 0.2412], ["N", 0.5, 0.3333, 0.2412], ["N", 0.6667, 0.6667, 0.2412], ["N", 0.8333, 1.0, 0.2412], ["N", 0.6667, 0.1667, 0.2412], ["N", 0.8333, 0.5, 0.2412], ["N", 0.0, 0.8333, 0.2412], ["N", 1.0, 0.3333, 0.2412], ["H", 0.3333, 1.0, 0.2635], ["H", 0.1667, 0.1667, 0.2635], ["H", 0.3333, 0.5, 0.2635], ["H", 0.5, 0.8333, 0.2635], ["H", 0.6667, 0.6667, 0.2635], ["H", 0.6667, 0.1667, 0.2635], ["H", 0.8333, 0.5, 0.2635], ["H", 0.0, 0.8333, 0.2635], ["H", 1.0, 0.3333, 0.2635], ["Sc", 0.5744, 0.437, 0.6845], ["O", 0.5085, 0.839, 0.9153], ["Al", 0.3594, 0.4829, 0.9485], ["O", 0.3366, 0.4069, 0.862], ["Sc", 0.5325, 0.2104, 0.7462], ["Al", 0.9096, 0.5762, 0.6798], ["O", 0.6466, 0.6545, 0.6947], ["O", 0.9905, 0.9954, 0.7537], ["O", 0.3607, 0.994, 0.8196], ["O", 0.4647, 0.2451, 0.7055], ["O", 0.431, 0.8786, 0.8594], ["O", 0.5947, 0.1223, 0.9033], ["O", 0.7398, 0.2464, 0.74], ["Al", 0.8149, 0.765, 0.6764], ["O", 0.9912, 0.4954, 0.7098], ["O", 0.8171, 0.323, 0.9185], ["Al", 0.3276, 0.9875, 0.9479], ["O", 0.2135, 0.5024, 0.6974], ["O", 0.8879, 0.5418, 0.7619], ["Al", 0.8352, 0.8915, 0.7743], ["O", 0.4447, 0.3492, 0.8063], ["Al", 0.1596, 0.1598, 0.9441], ["O", 0.6646, 0.821, 0.8565], ["Al", 0.2745, 0.8071, 0.8332], ["O", 0.8861, 0.5129, 0.8726], ["Al", 0.0348, 0.4896, 0.867], ["O", 0.4326, 0.0108, 0.7055], ["O", 0.1541, 0.8191, 0.6526], ["Sc", 0.6998, 0.3219, 0.8837], ["O", 0.3478, 0.6237, 0.9605], ["O", 0.0219, 0.5202, 0.9549], ["O", 0.6047, 0.6319, 0.9124], ["Sc", 0.1656, 0.3121, 0.8898], ["O", 0.3409, 0.4149, 0.9135], ["O", 0.5797, 0.7222, 0.809], ["O", 0.1295, 0.6674, 0.8548], ["O", 0.8044, 0.9364, 0.9094], ["O", 0.87, 0.7713, 0.8597], ["O", 0.5122, 0.4908, 0.9635], ["O", 0.3377, 0.0293, 0.7575], ["O", 0.321, 0.477, 0.7952], ["O", 0.7041, 0.9258, 0.7603], ["O", 0.1323, 0.0175, 0.803], ["Al", 0.7057, 0.7018, 0.8313], ["Al", 0.6305, 0.796, 0.9239], ["O", 0.7119, 0.8614, 0.9589], ["O", 0.757, 0.4673, 0.7025], ["Al", 0.2623, 0.92, 0.7258], ["O", 0.6402, 0.024, 0.8191], ["O", 0.3803, 0.4097, 0.695], ["Al", 0.8244, 0.9027, 0.8735], ["O", 0.2876, 0.1172, 0.9604], ["Sc", 0.7316, 0.1092, 0.7767], ["Al", 0.0254, 0.6857, 0.9432], ["Al", 0.557, 0.7133, 0.6689], ["O", 0.2206, 0.3233, 0.9639], ["Al", 0.8369, 0.4233, 0.731], ["Sc", 0.6634, 0.502, 0.9384], ["O", 0.0401, 0.7651, 0.908], ["Al", 0.1731, 0.5988, 0.7206], ["O", 0.7937, 0.7366, 0.7522], ["Al", 0.4679, 0.9438, 0.8956], ["O", 0.9937, 0.3276, 0.8518], ["O", 0.2821, 0.2777, 0.7534], ["O", 0.0948, 0.8131, 0.7467], ["O", 0.1453, 0.7762, 0.8015], ["Al", 0.3197, 0.4897, 0.6703], ["Al", 0.1471, 0.9566, 0.6682], ["Sc", 0.1118, 0.1603, 0.7792], ["Al", 0.9796, 0.1918, 0.8306], ["O", 0.7138, 0.8238, 0.6506], ["O", 0.8586, 0.8495, 0.8098], ["Al", 0.9898, 0.7045, 0.8702], ["O", 0.919, 0.1523, 0.7938], ["O", 0.479, 0.9883, 0.6549], ["Al", 0.9344, 0.0597, 0.6786], ["Al", 0.4668, 0.1339, 0.675], ["O", 0.8581, 0.9107, 0.702], ["Al", 0.9878, 0.3759, 0.9285], ["O", 0.5948, 0.1802, 0.7853], ["O", 0.8787, 0.1583, 0.6567], ["O", 0.1064, 0.4622, 0.8995], ["O", 0.6099, 0.2718, 0.8417], ["O", 0.1581, 0.1006, 0.9074], ["Sc", 0.6283, 0.763, 0.7304], ["Al", 0.4208, 0.6549, 0.7891], ["Sc", 0.0272, 0.3574, 0.6791], ["O", 0.8105, 0.628, 0.6527], ["Al", 0.541, 0.1122, 0.8204], ["O", 0.4791, 0.6126, 0.7551], ["O", 0.164, 0.9948, 0.7064], ["Al", 0.4965, 0.4864, 0.8869], ["O", 0.178, 0.6092, 0.7582], ["O", 0.3823, 0.6824, 0.6555], ["O", 0.1762, 0.827, 0.9609], ["O", 0.4976, 0.038, 0.9603], ["O", 0.001, 0.0341, 0.9617], ["O", 0.7271, 0.5673, 0.807], ["Al", 0.5478, 0.8469, 0.8333], ["Al", 0.0716, 0.6731, 0.7699], ["Al", 0.4282, 0.4305, 0.7694], ["O", 0.0637, 0.2018, 0.6983], ["O", 0.5846, 0.4266, 0.7558], ["O", 0.5847, 0.3926, 0.9014], ["O", 0.1246, 0.902, 0.8588], ["O", 0.0056, 0.9782, 0.6541], ["O", 0.9491, 0.745, 0.6959], ["Al", 0.6008, 0.4174, 0.8267], ["O", 0.5919, 0.2909, 0.6549], ["Al", 0.2423, 0.9579, 0.7904], ["O", 0.0128, 0.2221, 0.9263], ["Al", 0.6666, 0.1835, 0.9401], ["Sc", 0.2567, 0.227, 0.7109], ["Al", 0.4123, 0.8588, 0.6847], ["Al", 0.0138, 0.9316, 0.833], ["Al", 0.9814, 0.8659, 0.7269], ["O", 0.1506, 0.2416, 0.8209], ["O", 0.3189, 0.9601, 0.9098], ["O", 0.1751, 0.3765, 0.6492], ["O", 0.4916, 0.5343, 0.6508], ["Al", 0.7447, 0.5707, 0.7689], ["O", 0.2543, 0.7695, 0.7065], ["O", 0.8592, 0.6488, 0.9579], ["Al", 0.1657, 0.9515, 0.8958], ["O", 0.788, 0.138, 0.9595], ["O", 0.9564, 0.0447, 0.8528], ["O", 0.6002, 0.5364, 0.853], ["Al", 0.3186, 0.3767, 0.8249], ["O", 0.378, 0.755, 0.8119], ["O", 0.3055, 0.1141, 0.6561], ["O", 0.9669, 0.4847, 0.6548], ["O", 0.6559, 0.3244, 0.9595], ["Al", 0.8639, 0.0418, 0.9419], ["O", 0.5344, 0.8116, 0.6979]]}, "structure_after_r2scan": {"lattice_angstrom": [[9.567, 5.524, 0.0], [-9.567, 5.524, 0.0], [0.0, 0.0, 45.721]], "sites_fractional": [["Ga", 0.9937, 0.4996, 0.6147], ["Ga", 0.1656, 0.8307, 0.6137], ["Ga", 0.9991, 0.9983, 0.6124], ["Ga", 0.1651, 0.3383, 0.611], ["Ga", 0.3373, 0.6687, 0.6141], ["Ga", 0.3299, 0.163, 0.6147], ["Ga", 0.4986, 0.5041, 0.6114], ["Ga", 0.675, 0.8357, 0.6109], ["Ga", 0.4975, 0.9988, 0.6152], ["Ga", 0.6573, 0.3293, 0.6167], ["Ga", 0.8294, 0.6617, 0.6127], ["Ga", 0.8365, 0.1671, 0.6164], ["N", 0.1669, 0.6639, 0.6008], ["N", 0.3329, 0.9993, 0.5995], ["N", 0.166, 0.1679, 0.6003], ["N", 0.3331, 0.5037, 0.5979], ["N", 0.5041, 0.8364, 0.6003], ["N", 0.4938, 0.3321, 0.6002], ["N", 0.6675, 0.6663, 0.5978], ["N", 0.8376, 0.0054, 0.5991], ["N", 0.6673, 0.1663, 0.6023], ["N", 0.825, 0.4932, 0.5999], ["N", 0.9972, 0.8307, 0.5992], ["N", 0.9948, 0.3341, 0.5996], ["Ga", 0.1666, 0.6659, 0.5576], ["Ga", 0.3335, 0.0, 0.5572], ["Ga", 0.1674, 0.1669, 0.5571], ["Ga", 0.3336, 0.5011, 0.5561], ["Ga", 0.5001, 0.8341, 0.5572], ["Ga", 0.4994, 0.3328, 0.5574], ["Ga", 0.6671, 0.6664, 0.556], ["Ga", 0.8344, 0.0019, 0.5566], ["Ga", 0.6672, 0.167, 0.5585], ["Ga", 0.8317, 0.4984, 0.5574], ["Ga", 0.9996, 0.8327, 0.5568], ["Ga", 0.9982, 0.3333, 0.5572], ["N", 0.0, 0.5, 0.5429], ["N", 0.1667, 0.8333, 0.5429], ["N", 0.0, 0.0, 0.5429], ["N", 0.1667, 0.3333, 0.5429], ["N", 0.3333, 0.6667, 0.5429], ["N", 0.3333, 0.1667, 0.5429], ["N", 0.5, 0.5, 0.5429], ["N", 0.6667, 0.8333, 0.5429], ["N", 0.5, 0.0, 0.5429], ["N", 0.6667, 0.3333, 0.5429], ["N", 0.8333, 0.6667, 0.5429], ["N", 0.8333, 0.1667, 0.5429], ["Ga", 0.0, 0.5, 0.5001], ["Ga", 0.1667, 0.8333, 0.5001], ["Ga", 0.0, 0.0, 0.5001], ["Ga", 0.1667, 0.3333, 0.5001], ["Ga", 0.3333, 0.6667, 0.5001], ["Ga", 0.3333, 0.1667, 0.5001], ["Ga", 0.5, 0.5, 0.5001], ["Ga", 0.6667, 0.8333, 0.5001], ["Ga", 0.5, 0.0, 0.5001], ["Ga", 0.6667, 0.3333, 0.5001], ["Ga", 0.8333, 0.6667, 0.5001], ["Ga", 0.8333, 0.1667, 0.5001], ["N", 0.1667, 0.6667, 0.4861], ["N", 0.3333, 1.0, 0.4861], ["N", 0.1667, 0.1667, 0.4861], ["N", 0.3333, 0.5, 0.4861], ["N", 0.5, 0.8333, 0.4861], ["N", 0.5, 0.3333, 0.4861], ["N", 0.6667, 0.6667, 0.4861], ["N", 0.8333, 1.0, 0.4861], ["N", 0.6667, 0.1667, 0.4861], ["N", 0.8333, 0.5, 0.4861], ["N", 0.0, 0.8333, 0.4861], ["N", 1.0, 0.3333, 0.4861], ["Ga", 0.1667, 0.6667, 0.4433], ["Ga", 0.3333, 1.0, 0.4433], ["Ga", 0.1667, 0.1667, 0.4433], ["Ga", 0.3333, 0.5, 0.4433], ["Ga", 0.5, 0.8333, 0.4433], ["Ga", 0.5, 0.3333, 0.4433], ["Ga", 0.6667, 0.6667, 0.4433], ["Ga", 0.8333, 1.0, 0.4433], ["Ga", 0.6667, 0.1667, 0.4433], ["Ga", 0.8333, 0.5, 0.4433], ["Ga", 0.0, 0.8333, 0.4433], ["Ga", 1.0, 0.3333, 0.4433], ["N", 0.0, 0.5, 0.4293], ["N", 0.1667, 0.8333, 0.4293], ["N", 0.0, 0.0, 0.4293], ["N", 0.1667, 0.3333, 0.4293], ["N", 0.3333, 0.6667, 0.4293], ["N", 0.3333, 0.1667, 0.4293], ["N", 0.5, 0.5, 0.4293], ["N", 0.6667, 0.8333, 0.4293], ["N", 0.5, 0.0, 0.4293], ["N", 0.6667, 0.3333, 0.4293], ["N", 0.8333, 0.6667, 0.4293], ["N", 0.8333, 0.1667, 0.4293], ["Ga", 0.0, 0.5, 0.3864], ["Ga", 0.1667, 0.8333, 0.3864], ["Ga", 0.0, 0.0, 0.3864], ["Ga", 0.1667, 0.3333, 0.3864], ["Ga", 0.3333, 0.6667, 0.3864], ["Ga", 0.3333, 0.1667, 0.3864], ["Ga", 0.5, 0.5, 0.3864], ["Ga", 0.6667, 0.8333, 0.3864], ["Ga", 0.5, 0.0, 0.3864], ["Ga", 0.6667, 0.3333, 0.3864], ["Ga", 0.8333, 0.6667, 0.3864], ["Ga", 0.8333, 0.1667, 0.3864], ["N", 0.1667, 0.6667, 0.3724], ["N", 0.3333, 1.0, 0.3724], ["N", 0.1667, 0.1667, 0.3724], ["N", 0.3333, 0.5, 0.3724], ["N", 0.5, 0.8333, 0.3724], ["N", 0.5, 0.3333, 0.3724], ["N", 0.6667, 0.6667, 0.3724], ["N", 0.8333, 1.0, 0.3724], ["N", 0.6667, 0.1667, 0.3724], ["N", 0.8333, 0.5, 0.3724], ["N", 0.0, 0.8333, 0.3724], ["N", 1.0, 0.3333, 0.3724], ["H", 0.3333, 1.0, 0.3501], ["H", 0.1667, 0.1667, 0.3501], ["H", 0.3333, 0.5, 0.3501], ["H", 0.5, 0.8333, 0.3501], ["H", 0.6667, 0.6667, 0.3501], ["H", 0.6667, 0.1667, 0.3501], ["H", 0.8333, 0.5, 0.3501], ["H", 0.0, 0.8333, 0.3501], ["H", 1.0, 0.3333, 0.3501], ["Ga", 0.0038, 0.5023, 0.9964], ["Ga", 0.1688, 0.8326, 0.002], ["Ga", 0.9986, 0.0026, 0.0014], ["Ga", 0.1729, 0.3336, 0.0025], ["Ga", 0.3368, 0.6642, 0.9984], ["Ga", 0.3302, 0.1651, 0.0007], ["Ga", 0.5032, 0.5, 0.0035], ["Ga", 0.6698, 0.8364, 0.998], ["Ga", 0.5039, 0.0046, 0.9997], ["Ga", 0.6647, 0.3329, 0.9994], ["Ga", 0.8375, 0.6671, 0.9987], ["Ga", 0.8279, 0.1652, 1.0], ["N", 0.168, 0.6641, 0.0132], ["N", 0.3347, 0.9998, 0.0144], ["N", 0.1661, 0.1643, 0.0158], ["N", 0.3367, 0.501, 0.0161], ["N", 0.5021, 0.8356, 0.0124], ["N", 0.4983, 0.3292, 0.0147], ["N", 0.6734, 0.671, 0.0135], ["N", 0.8324, 0.0023, 0.0146], ["N", 0.667, 0.1695, 0.0147], ["N", 0.8367, 0.4997, 0.0127], ["N", 0.0008, 0.8347, 0.0134], ["N", 0.0009, 0.3344, 0.0114], ["Ga", 0.1669, 0.6652, 0.0562], ["Ga", 0.334, 0.0003, 0.0569], ["Ga", 0.1668, 0.1662, 0.0576], ["Ga", 0.3338, 0.5007, 0.0577], ["Ga", 0.5003, 0.8335, 0.0557], ["Ga", 0.4997, 0.3321, 0.0571], ["Ga", 0.6687, 0.6686, 0.0564], ["Ga", 0.8327, 0.0002, 0.0568], ["Ga", 0.6664, 0.1671, 0.0569], ["Ga", 0.8341, 0.4999, 0.0559], ["Ga", 0.9995, 0.8333, 0.0566], ["Ga", 0.9996, 0.334, 0.0559], ["N", 0.0, 0.5, 0.0708], ["N", 0.1667, 0.8333, 0.0708], ["N", 0.0, 0.0, 0.0708], ["N", 0.1667, 0.3333, 0.0708], ["N", 0.3333, 0.6667, 0.0708], ["N", 0.3333, 0.1667, 0.0708], ["N", 0.5, 0.5, 0.0708], ["N", 0.6667, 0.8333, 0.0708], ["N", 0.5, 0.0, 0.0708], ["N", 0.6667, 0.3333, 0.0708], ["N", 0.8333, 0.6667, 0.0708], ["N", 0.8333, 0.1667, 0.0708], ["Ga", 0.0, 0.5, 0.1136], ["Ga", 0.1667, 0.8333, 0.1136], ["Ga", 0.0, 0.0, 0.1136], ["Ga", 0.1667, 0.3333, 0.1136], ["Ga", 0.3333, 0.6667, 0.1136], ["Ga", 0.3333, 0.1667, 0.1136], ["Ga", 0.5, 0.5, 0.1136], ["Ga", 0.6667, 0.8333, 0.1136], ["Ga", 0.5, 0.0, 0.1136], ["Ga", 0.6667, 0.3333, 0.1136], ["Ga", 0.8333, 0.6667, 0.1136], ["Ga", 0.8333, 0.1667, 0.1136], ["N", 0.1667, 0.6667, 0.1276], ["N", 0.3333, 1.0, 0.1276], ["N", 0.1667, 0.1667, 0.1276], ["N", 0.3333, 0.5, 0.1276], ["N", 0.5, 0.8333, 0.1276], ["N", 0.5, 0.3333, 0.1276], ["N", 0.6667, 0.6667, 0.1276], ["N", 0.8333, 1.0, 0.1276], ["N", 0.6667, 0.1667, 0.1276], ["N", 0.8333, 0.5, 0.1276], ["N", 0.0, 0.8333, 0.1276], ["N", 1.0, 0.3333, 0.1276], ["Ga", 0.1667, 0.6667, 0.1704], ["Ga", 0.3333, 1.0, 0.1704], ["Ga", 0.1667, 0.1667, 0.1704], ["Ga", 0.3333, 0.5, 0.1704], ["Ga", 0.5, 0.8333, 0.1704], ["Ga", 0.5, 0.3333, 0.1704], ["Ga", 0.6667, 0.6667, 0.1704], ["Ga", 0.8333, 1.0, 0.1704], ["Ga", 0.6667, 0.1667, 0.1704], ["Ga", 0.8333, 0.5, 0.1704], ["Ga", 0.0, 0.8333, 0.1704], ["Ga", 1.0, 0.3333, 0.1704], ["N", 0.0, 0.5, 0.1844], ["N", 0.1667, 0.8333, 0.1844], ["N", 0.0, 0.0, 0.1844], ["N", 0.1667, 0.3333, 0.1844], ["N", 0.3333, 0.6667, 0.1844], ["N", 0.3333, 0.1667, 0.1844], ["N", 0.5, 0.5, 0.1844], ["N", 0.6667, 0.8333, 0.1844], ["N", 0.5, 0.0, 0.1844], ["N", 0.6667, 0.3333, 0.1844], ["N", 0.8333, 0.6667, 0.1844], ["N", 0.8333, 0.1667, 0.1844], ["Ga", 0.0, 0.5, 0.2272], ["Ga", 0.1667, 0.8333, 0.2272], ["Ga", 0.0, 0.0, 0.2272], ["Ga", 0.1667, 0.3333, 0.2272], ["Ga", 0.3333, 0.6667, 0.2272], ["Ga", 0.3333, 0.1667, 0.2272], ["Ga", 0.5, 0.5, 0.2272], ["Ga", 0.6667, 0.8333, 0.2272], ["Ga", 0.5, 0.0, 0.2272], ["Ga", 0.6667, 0.3333, 0.2272], ["Ga", 0.8333, 0.6667, 0.2272], ["Ga", 0.8333, 0.1667, 0.2272], ["N", 0.1667, 0.6667, 0.2412], ["N", 0.3333, 1.0, 0.2412], ["N", 0.1667, 0.1667, 0.2412], ["N", 0.3333, 0.5, 0.2412], ["N", 0.5, 0.8333, 0.2412], ["N", 0.5, 0.3333, 0.2412], ["N", 0.6667, 0.6667, 0.2412], ["N", 0.8333, 1.0, 0.2412], ["N", 0.6667, 0.1667, 0.2412], ["N", 0.8333, 0.5, 0.2412], ["N", 0.0, 0.8333, 0.2412], ["N", 1.0, 0.3333, 0.2412], ["H", 0.3333, 1.0, 0.2635], ["H", 0.1667, 0.1667, 0.2635], ["H", 0.3333, 0.5, 0.2635], ["H", 0.5, 0.8333, 0.2635], ["H", 0.6667, 0.6667, 0.2635], ["H", 0.6667, 0.1667, 0.2635], ["H", 0.8333, 0.5, 0.2635], ["H", 0.0, 0.8333, 0.2635], ["H", 1.0, 0.3333, 0.2635], ["Sc", 0.5724, 0.4522, 0.6847], ["O", 0.5055, 0.8499, 0.9157], ["Al", 0.3605, 0.4895, 0.9485], ["O", 0.3355, 0.4126, 0.8621], ["Sc", 0.5312, 0.2274, 0.7457], ["Al", 0.9096, 0.5907, 0.6798], ["O", 0.6473, 0.6687, 0.6948], ["O", 0.993, 0.015, 0.7537], ["O", 0.3598, 0.013, 0.8204], ["O", 0.4597, 0.2606, 0.7051], ["O", 0.4259, 0.8872, 0.8592], ["O", 0.5929, 0.1317, 0.9027], ["O", 0.742, 0.2659, 0.7402], ["Al", 0.8152, 0.779, 0.6763], ["O", 0.9902, 0.5156, 0.7095], ["O", 0.8163, 0.3317, 0.9178], ["Al", 0.3271, 0.9932, 0.9477], ["O", 0.2086, 0.5168, 0.6971], ["O", 0.8858, 0.5611, 0.7621], ["Al", 0.8373, 0.919, 0.775], ["O", 0.4399, 0.3631, 0.8063], ["Al", 0.1598, 0.1673, 0.9444], ["O", 0.6641, 0.8423, 0.8564], ["Al", 0.2723, 0.8218, 0.8325], ["O", 0.8822, 0.5302, 0.8734], ["Al", 0.0232, 0.4982, 0.8644], ["O", 0.4376, 0.0329, 0.7069], ["O", 0.1496, 0.8275, 0.653], ["Sc", 0.7013, 0.3324, 0.8823], ["O", 0.3459, 0.6284, 0.9605], ["O", 0.0227, 0.527, 0.9536], ["O", 0.6005, 0.6413, 0.9129], ["Sc", 0.169, 0.314, 0.89], ["O", 0.3411, 0.4221, 0.9136], ["O", 0.5827, 0.7461, 0.8087], ["O", 0.1235, 0.679, 0.8535], ["O", 0.8014, 0.9479, 0.9096], ["O", 0.8679, 0.7894, 0.8599], ["O", 0.5129, 0.4975, 0.9636], ["O", 0.3346, 0.0492, 0.7581], ["O", 0.3259, 0.4995, 0.7957], ["O", 0.7019, 0.9446, 0.7596], ["O", 0.1356, 0.0443, 0.8045], ["Al", 0.7052, 0.722, 0.8311], ["Al", 0.6274, 0.8061, 0.924], ["O", 0.7102, 0.8694, 0.959], ["O", 0.7554, 0.4827, 0.7026], ["Al", 0.2612, 0.939, 0.7265], ["O", 0.6385, 0.0443, 0.8191], ["O", 0.3797, 0.4293, 0.6963], ["Al", 0.8231, 0.9206, 0.8734], ["O", 0.2851, 0.1208, 0.9606], ["Sc", 0.7279, 0.1263, 0.7761], ["Al", 0.0257, 0.6933, 0.9423], ["Al", 0.5557, 0.7232, 0.669], ["O", 0.2232, 0.3296, 0.9641], ["Al", 0.8372, 0.443, 0.7312], ["Sc", 0.6631, 0.5098, 0.9377], ["O", 0.04, 0.7778, 0.9078], ["Al", 0.172, 0.6163, 0.7203], ["O", 0.7966, 0.7594, 0.7525], ["Al", 0.4658, 0.9531, 0.8952], ["O", 0.9482, 0.3357, 0.8469], ["O", 0.2794, 0.2979, 0.7538], ["O", 0.0935, 0.8299, 0.7463], ["O", 0.1443, 0.798, 0.8013], ["Al", 0.3167, 0.5017, 0.6705], ["Al", 0.1451, 0.9666, 0.6685], ["Sc", 0.1096, 0.1802, 0.7794], ["Al", 0.9647, 0.2054, 0.83], ["O", 0.7122, 0.8334, 0.6506], ["O", 0.8604, 0.869, 0.8099], ["Al", 0.9872, 0.7195, 0.8697], ["O", 0.9093, 0.1494, 0.7931], ["O", 0.4774, 0.0004, 0.6556], ["Al", 0.934, 0.0731, 0.6786], ["Al", 0.466, 0.1494, 0.6752], ["O", 0.8565, 0.9249, 0.7021], ["Al", 0.988, 0.3844, 0.9264], ["O", 0.5901, 0.196, 0.7846], ["O", 0.8771, 0.1692, 0.6566], ["O", 0.0974, 0.4587, 0.8953], ["O", 0.6077, 0.2914, 0.8411], ["O", 0.1597, 0.1126, 0.9074], ["Sc", 0.6326, 0.7817, 0.7303], ["Al", 0.4246, 0.6761, 0.7888], ["Sc", 0.024, 0.3704, 0.6791], ["O", 0.8115, 0.641, 0.6529], ["Al", 0.5395, 0.1323, 0.82], ["O", 0.481, 0.632, 0.755], ["O", 0.1652, 0.0116, 0.7063], ["Al", 0.4965, 0.4981, 0.8865], ["O", 0.1714, 0.6228, 0.7578], ["O", 0.3822, 0.6859, 0.655], ["O", 0.1768, 0.8319, 0.9607], ["O", 0.4971, 0.046, 0.9602], ["O", 0.0001, 0.0422, 0.9617], ["O", 0.7227, 0.5862, 0.8067], ["Al", 0.5467, 0.866, 0.8327], ["Al", 0.0702, 0.692, 0.7699], ["Al", 0.4275, 0.4494, 0.7693], ["O", 0.0617, 0.2159, 0.6984], ["O", 0.5833, 0.4455, 0.7555], ["O", 0.5862, 0.4048, 0.9006], ["O", 0.1216, 0.9165, 0.8588], ["O", 0.0039, 0.9888, 0.6543], ["O", 0.9487, 0.7609, 0.6961], ["Al", 0.5974, 0.4365, 0.8264], ["O", 0.5933, 0.303, 0.6553], ["Al", 0.2425, 0.981, 0.7914], ["O", 0.0141, 0.2319, 0.9265], ["Al", 0.6667, 0.1929, 0.9393], ["Sc", 0.2552, 0.2445, 0.7115], ["Al", 0.4196, 0.8825, 0.6868], ["Al", 0.0129, 0.9507, 0.8332], ["Al", 0.9778, 0.8807, 0.7274], ["O", 0.14, 0.271, 0.8209], ["O", 0.3178, 0.97, 0.9096], ["O", 0.173, 0.3864, 0.6494], ["O", 0.4923, 0.54, 0.6509], ["Al", 0.7433, 0.591, 0.7687], ["O", 0.2602, 0.7901, 0.7076], ["O", 0.8598, 0.6545, 0.9577], ["Al", 0.1652, 0.9624, 0.8956], ["O", 0.787, 0.1462, 0.9593], ["O", 0.9567, 0.0659, 0.8534], ["O", 0.598, 0.5562, 0.8528], ["Al", 0.3145, 0.3924, 0.8247], ["O", 0.3787, 0.7772, 0.8103], ["O", 0.3042, 0.1223, 0.6557], ["O", 0.9634, 0.4944, 0.6547], ["O", 0.6557, 0.3319, 0.9592], ["Al", 0.8637, 0.0513, 0.9419], ["O", 0.5359, 0.8263, 0.6975]]}, "definitions": "The barrier for holes is the channel's valence edge less the insulator's, and that for electrons is the insulator's conduction edge less the channel's. By our own rule, the glass's valence edge passes over one filled level for every 20 anions, which in oxides usually puts it 0.2 to 0.7 eV under the highest, and with nitrogen can put it further. Its conduction edge passes over up to as many empty levels that are spread over fewer than ten atoms.", "run_times": ["r²SCAN and HSE06 on the channel's crystal (4 atoms): 11 s on 16 vCPUs (Intel Xeon).", "melt, quench and vibrations of the glass with PET-MAD, 6 runs (125 atoms): 2,991 to 3,122 s each on 4 vCPUs (AMD EPYC).", "r²SCAN relaxation of the glass in the DFT code, 6 runs (125 atoms): 108 to 453 s each on 16 vCPUs (AMD EPYC, Intel Xeon).", "levels of the glass in the DFT code, once with HSE06 and twice with dielectric-dependent PBE0, 6 runs (125 atoms): 178 to 411 s each on 16 vCPUs (AMD EPYC, Intel Xeon).", "melt and quench of the insulator on the channel with PET-MAD, 10 runs (302 atoms): 1,037 to 1,952 s each on 16 vCPUs (AMD EPYC, Intel Xeon).", "r²SCAN relaxation of the stack in the DFT code, 10 runs (392 atoms): 285 to 1,495 s each on 16 vCPUs (AMD EPYC, Intel Xeon)."]}